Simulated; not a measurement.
{"film": "Co", "face": "Co(0001)", "precursor": "Co2(CO)8", "co_reactants": ["CH3CH2OH"], "about": "A calculated cycle of thermal atomic layer deposition (ALD), in growth on one face of the film itself, so it says nothing of nucleation on another material. Its values are calculated, and use a measurement only where they say so. The precursor and the process may never have been tried, and volatility wasn't calculated. * marks an adsorbed species, (g) a gas and (s) a solid. Formulas show which atoms are joined, and no multiple bonds.", "caveat": "In rev-vdW-DF2's tests of this slab with Cl, CO and an adatom, a finer k-mesh than the energies' moved an energy of adsorption by up to 0.02 eV (1.2%), a wider cell (where the site was the same) by 0.01 eV (0.7%), and more held layers by 0.02 eV (0.9%), where the percentages are of those energies' mean size. r²SCAN+rVV10 makes the clean slab a stronger magnet than rev-vdW-DF2 does (1.80 μB an atom against 1.67), and can stand apart on it: counted from CH₄ and H₂, it puts a C atom 0.67 eV higher, against at most 0.13 on the pure metals without spin.", "series": ["Thermal ALD on Co(0001) with CH3CH2OH, in which the metal's precursor changes", "Thermal ALD on Co(0001) from Co2(CO)8, in which the co-reactant changes", "Thermal ALD from Co2(CO)8 and CH3CH2OH, in which the film or its face changes"], "conditions": "Co2(CO)8 at 10 Pa for 2 s, then CH3CH2OH at 100 Pa for 10 s, each followed by 5 s in vacuum. Single Co(CO)4 units are in equilibrium with larger molecules, which are taken to land as such units with no barrier.", "method": {"slab": "The slab was cut from the crystal at rev-vdW-DF2's lattice (a = 2.478, c = 4.003 Å), and is 6.0 Å thick, with its lowest 50% of atoms held. It's a magnet in rev-vdW-DF2, with up to 1.7 μB on an atom, and the learned potentials that proposed its structures take no spin.", "dft": "Plane-wave PAW DFT in our DFT code. Each adsorbed fragment and each step was calculated alone on a slab about 11 to 14 Å wide. Learned potentials proposed poses and paths, and rev-vdW-DF2 gave the structures and the adsorbates' harmonic vibrations. r²SCAN+rVV10, optB88-vdW and RPBE are single points on those. optB88-vdW is close kin to rev-vdW-DF2, so their agreement shows little. RPBE has no dispersion, and can leave a molecule unbound on those structures, which acts as a false barrier to its landing, so its kinetics means little for bulky precursors.", "network": "The steps were listed by rule: the loss of each ligand, the scissions of small fragments, chosen transfers of H and of ligands, and the ways to volatile products. A step outside that list may be faster. A metal complex or silane that any of our cycles doses is taken only in the pose in which it lands, even where a step makes it on the face. Some have a form that is lower by 0.2 to about 2 eV, so such a step can be far too slow. A larger ligand breaks down only by the one or two routes that a rough search with the learned potential PET-MAD found easiest, and takes H in one order. That choice matters: for one Ru precursor, adding other cycles' carbon fragments cut the growth 7 to 600 times, and the precursor's own deposition thousands of times.", "rates": "Harmonic transition-state theory, on the adsorbates' own modes less a saddle's lowest, with those under 50 cm⁻¹ raised to that, and ideal gases with their full entropy. There's no tunnelling, and equivalent paths count once. Diffusion and a molecule's landing in its adsorbed state are assumed to have no barrier. An atom joins or leaves a solid, with no barrier, as a bare adatom. On a flat face a lone one usually lies well above the solid, so the last ligand may leave more easily at a real step or island. A metal atom can also do so with one of the face's O, as at a kink, and in a further run with one halogen. Either can give etching, which may or may not be real. Where DFT's layers of a compound film's own elements, or of Al or Zn, gather into islands, atoms also pass straight between those and the solids, which can speed etching as well as growth, though a step's values are a lone adatom's. Other atoms first have to leave theirs.", "simulation": "Our own mean-field rate equations, with 15 sites a nm² and nothing fitted to measurements, ran from the clean face for up to 100 cycles. Residues can go on building up for thousands, so even a growth that isn't marked as still changing may later fall, or stop. By-products never return, one with a metal, Si or B but no C or H leaves no faster than its vapour pressure in that functional allows (where it isn't also a reactant, and the calculated solids and 100 Pa of O2 can make it up; RPBE's is often many powers of ten above the others', and can give false etching), and the face keeps its structure. In a cycle, residues stay on top and block the face, and a solid that their chemical potentials favour is only noted. The precursor was also run by itself, on the steps that all its cycles on this face share, and once more with its metal's carbides, nitrides, oxides and phosphides free to grow and one atomic layer of the film within reach. Any carbon of its own can also become graphite, with no barrier, in a third such run, and in no other. In those three its own O, and its N except on a nitride, are crowded as its other fragments are. No other solid has a surface of its own, so the model can miss the growth of an oxide that ends a real window. The cycles ended sooner only where they repeated exactly, or were very slow to integrate. Any others are marked as still changing if their deposit varied by over 5% plus 0.005 atoms a nm² in the last 30, unless they swing. A swing's mean can depend on the time steps. Bare foreign adatoms that are under 1e-20 a site name no solid, unless the face also holds islands of them, or bare carbon chains.", "crowding": "A fragment's binding weakens as in DFT's layers of it, or of one with the same two or more atoms other than H, and steeply beyond the densest, which a small cell can make too sharp for a large ligand. Any other, and NH3, is raised by the layer's spreading pressure times its van der Waals footprint, and if it's volatile by at most its binding. Any attraction in DFT's layers is left out, unless single atoms gather into islands. A gas with a calculated vapour pressure counts as volatile above 1e-4 Pa, a sharp switch that can itself start or stop the growth. Only this cycle's own layers lend their curves, so another cycle on this face may crowd the same fragment differently. A molecule that may lie on top of the layer takes almost no room, so one that evaporates slowly can pile up past a layer. A metal complex's saddle is raised as its reactants are, and any other by the mean of its two sides. There are no hydrogen bonds between unlike species, so NH3 and H2O are hindered too much. In 5678 of our rev-vdW-DF2 calculations of a fragment or a saddle in a layer of another, made after this rule was chosen, the mean rise was 0.52 eV, and 0.80 eV by this rule, whose mean error was 0.50 eV (77% of the rises' mean size). 40% of those layers were of O, CO, Cl or F, and 75% on pure metals. A full layer can jam, since a step's products need their whole size in it, which can give a false lack of growth. Growth can be very sensitive to those sizes: making one residue 7% smaller cut one cycle's a hundredfold, and giving fragments that differ only in H their own sizes, in place of one, moved some onsets by over 200 K, in several functionals alike. The model also assumes that H crowds only H, that bare metal atoms crowd only each other, that a co-reactant's own O, N, halogen, Si, B, Al or Zn species crowd only each other (but for O beside a halide or oxide precursor), and that all the rest crowd each other. In DFT's layers those groups do crowd each other. The assumption stands in for a real layer's defects and for reactions on top of it, so the groups' amounts can add up to more than a real face holds. One further run has a single group. Where a layer was calculated in two cells, and its lone fragment binds more strongly in the wider one than in the narrower, that gain is left out, as is any smaller repulsion."}, "checks_against_measurements": ["This model missed our pass mark against published processes (70% of each outcome right, and temperatures within 50 K, better than guessing their median and 75% in order). So did an earlier version, whose cases guided its changes. It ran at its own doses, on flat faces, and is fitted to no case, but wasn't built blind to any. Growth counted, self-limited or not, at any temperature that the paper tried, unless one foreign solid stayed favoured. The figures are rev-vdW-DF2's. Its new cases are too few for a pass. Of 6 processes that grew the metal, it grew it in 3, but all of those are just old cases with one more dose. In 6 that grew an oxide or a nitride, it grew no metal, but nothing else either. For 7 precursors, its temperatures of decomposition were a mean 219 K from the published ones (42% of the absolute temperature; +162 K with its sign), or 120 K (23%; +40 K) if their carbon can become graphite, against 85 K for guessing their median. Many of the published ones are only upper bounds, and one is disputed. On the old cases, which are no test of the changes, it grew the metal in 19 of the 24 that did (RPBE in 4, and rev-vdW-DF2 in 2 if every adsorbate crowds every other), and wrongly in 3 of the 11 that didn't. It was off by 78 K (16%; +58 K) in 18 lowest reported temperatures of growth, against 47 K for guessing, and by 267 K (50%; +255 K) in 8 of decomposition, or 126 K (24%; +37 K) with graphite, against 86 K. Temperatures outside 50 to 650 °C count as those ends, and without graphite 9 of the 15 precursors didn't decompose below 650 °C. Most of the processes that grew the metal burn the ligands of Ru, Rh or Ir, and none confirms the model's growth from a chloride, or of a silicide or an aluminide.", "The model also missed our pass mark on published processes for Co, Cu, Ni, Pt, W and four nitrides, with no silicide or aluminide among them. They were listed beforehand, but the model was then changed after runs on closely related cycles, and a few weren't calculated. In rev-vdW-DF2 it grew the metal in 13 of 15 that did (7 if every adsorbate crowds every other, and 4 in RPBE), though two of those were only a Cu precursor's own decomposition. The count stayed at 13 until more of nitrogen's steps were added, which made it 14, but that came after these results had been seen, so the gain is no test. It grew the metal in just 2 of 12 more that had been set aside as poorer tests. It grew a conducting nitride in 2 of 10 that did, and only from 450 °C. Of 28 that gave an oxide, another nitride or nothing, it wrongly grew the conductor in 11 (4 with that crowding), and nothing in 14. With O₂ or O₃ as the only co-reactant, all 12 processes of Co, Cu, Ni and W really gave oxides, but it gave the metal in 7. It was off by a mean 122 K (23% of the absolute temperature; +89 K with its sign) in 11 lowest reported temperatures of growth, most of all on the nitrides, against 79 K for guessing their median. In 11 temperatures of decomposition, many only bounds and none on Cu or Ni, it was off by 264 K (51%; +264 K), or 135 K (26%; +84 K) with graphite, against 66 K. Those figures count as 650 °C the 2 that didn't grow below that, and the 7 that didn't decompose (1 with graphite).", "Against the tabulated enthalpies of 26 whole reactions of 12 precursors (halides, carbonyls and RuO₄), for each molecule of precursor, the mean absolute error was 1.57 eV (47% of the mean size) in rev-vdW-DF2, 1.59 (47%) in r²SCAN+rVV10, 1.94 (57%) in optB88-vdW and 1.76 (52%) in RPBE. Every one was too far uphill in every method, so the methods' spread doesn't show this error. VASP repeated three of them in all but RPBE, and was a further 0.05 to 0.36 eV uphill (2% to 13% of the error). In rev-vdW-DF2, 93 differences between them of over 0.3 eV (5.1 on average) were 15% off, and 95% had the right sign. So rev-vdW-DF2 missed our pass mark (0.5 eV and 15%). For 3 that burn two precursors' ligands, the mean absolute error was 5.53 eV (8.9% of the mean size) in rev-vdW-DF2, 4.46 (7.1%) in r²SCAN+rVV10, 5.67 (9.1%) in optB88-vdW and 4.88 (7.8%) in RPBE. So rev-vdW-DF2 missed our pass mark (the same).", "Against 15 barriers of small molecules on Ru, Rh, Ir and NiAl, derived from measurements (three are those of functionals that match molecular beams, one of them RPBE), the mean absolute error was 0.41 eV (46% of the mean size) in rev-vdW-DF2, 0.50 (55%) in r²SCAN+rVV10, 0.35 (39%) in optB88-vdW and 0.16 (18%) in RPBE. On average rev-vdW-DF2 put the 7 from the gas 0.56 eV (77%) too low, the 5 splittings on the surface 0.29 eV (31%) too low and the 3 recombinations 0.28 eV (22%) too high. In rev-vdW-DF2, 29 differences between them of over 0.2 eV (0.87 on average) were 58% off, and 86% had the right sign. So rev-vdW-DF2 missed our pass mark (0.2 eV and 25%, with differences under 50% off and 85% right in sign). RPBE met it. Trends between faces are barely tested. No measured case had a halogen, a precursor or a large ligand, or was on Mo or a silicide.", "Against 9 binding energies of H, O and small molecules on Ru, Rh and Ir, derived from measurements, the mean absolute error was 0.33 eV (29% of the mean size) in rev-vdW-DF2, 0.49 (43%) in r²SCAN+rVV10, 0.33 (29%) in optB88-vdW and 0.29 (25%) in RPBE. In rev-vdW-DF2, all of them were too strong. RPBE's error is mostly that of NH₃ and two alkanes, which it binds too weakly or not at all. In rev-vdW-DF2, 7 differences between them of over 0.2 eV (0.61 on average) were 25% off, and 100% had the right sign. So rev-vdW-DF2 missed our pass mark (0.2 eV and 25%, with differences under 50% off and 85% right in sign). Trends between faces are barely tested. No measured case had a halogen, a precursor or a large ligand, or was on Mo or a compound."], "this_network": {"fragments": 45, "steps": {"with a saddle": 65, "with no saddle on their lowest proposed path": 2, "with an estimated top": 1}, "layers": 10}, "how_steps_are_given": "Each functional's list is the reaction energy and the barrier (electronic, in eV), and log10 of the rate constant per second at 200, 300 and 400 °C. All are for the bare face, and count from reactants that lie apart, so crowding changes them. A rate is the constant times each reactant's coverage, and a landing's is for one site at its dose's pressure. The bonds and the prefactor are rev-vdW-DF2's, and the prefactor goes with the electronic barrier at 300 °C. The lists of fastest steps rank only scissions, chosen transfers and desorption, and not additions or most other reverse steps, which may be faster.", "cycle": {"simulation": "rev-vdW-DF2's at 50 °C", "outcome": "unlimited growth, with solid C favoured", "its last cycle's balance for each Co atom, to two figures, without traces but with side reactions, which an endless supply of gas can make huge": "0.5 Co2(CO)8(g) → Co(s) + 4 CO(g)", "route": "One closed route along that cycle's net flows, for one unit of Co. Others run beside it, so its net reaction needn't be the balance. On balance this route takes up no CH3CH2OH.", "net": {"reaction": "1/2 Co2(CO)8(g) → Co(s) + 4 CO(g)", "electronic energy, and free energy at 200, 300 and 400 °C with each gas at 1 bar, in eV": {"rev-vdW-DF2": [3.22, 0.56, 0.05, -0.44], "r²SCAN+rVV10": [3.19, 0.53, 0.03, -0.47], "optB88-vdW": [3.13, 0.47, -0.04, -0.53], "RPBE": [2.66, 0.0, -0.51, -1.01]}, "agreement": "The functionals disagree on the sign at 300 °C, where they differ by up to 0.56 eV, or 356% of its mean size.", "by_other_methods": {"about": "Enthalpy at 298 K, partly from measurement. The gases and the solid's free atoms are in each method, in Gaussians, with rev-vdW-DF2's vibrations. The atoms condense by their elements' measured enthalpies of sublimation (CRC Handbook, 2000), and a compound forms from its elements in rev-vdW-DF2. It has no spin–orbit coupling, whose lowering of a heavy atom would put deposition further downhill. No rate or simulation uses it. Against the tabulated enthalpies of 12 reductions of gaseous halides and oxides by H₂, the mean absolute error was 0.46 eV (20% of the mean size) in ωB97M-V, 0.55 (23%) in ωB97M(2) and 0.35 (15%) in CCSD(T). So ωB97M-V missed our pass mark (0.5 eV and 15%). On the 26 reactions by which the slabs' methods were checked, the mean absolute error was 0.72 eV (21% of the mean size) in ωB97M-V, 0.85 (25%) in ωB97M(2) and 0.32 (9.4%) in CCSD(T). On the 3 that burn ligands, the mean absolute error was 1.68 eV (2.7% of the mean size) in ωB97M-V, 1.68 (2.7%) in ωB97M(2) and 0.32 (2.1%) in CCSD(T) (on the 1 that gave a value). No scored case had Rh or Ir. The double hybrid ωB97M(2) can break down on Ni and Co complexes: it gives 4.0 eV for Ni(CO)4 → Ni + 4 CO, over twice CCSD(T)'s 1.9. No scored case had Co.", "enthalpy_at_25_°C_eV": {"ωB97M-V": 0.33, "ωB97M(2)": 4.22}}}, "doses": [{"dose": "Co2(CO)8", "sum": "1/2 Co2(CO)8(g) → Co(s) + 4 CO(g)", "steps": [{"step": "Co2(CO)8(g) → 2 Co(CO)4*", "times": "1/2", "rev-vdW-DF2": [-5.56, 0.0, 3.6, 2.5, 0.4], "r²SCAN+rVV10": [-5.48, 0.0, 2.9, 0.5, -1.3], "optB88-vdW": [-5.08, 0.0, 3.5, 2.0, -0.1], "RPBE": [-1.24, 0.0, -2.9, -4.4, -5.5]}, {"step": "Co(CO)4* → Co(CO)3* + CO*", "note": "In DFT further bonds parted beyond its top.", "rev-vdW-DF2": [-0.08, 10.7, 11.2, 11.5], "r²SCAN+rVV10": [-0.14, 0.13, 11.9, 12.2, 12.3], "optB88-vdW": [-0.14, 0.21, 11.0, 11.4, 11.7], "RPBE": [-0.46, 0.06, 12.6, 12.8, 12.9], "bonds_at_the_saddle": "Co–O 2.48 Å", "log10_prefactor": 13.3}, {"step": "Co(CO)3* → Co(CO)2* + CO*", "rev-vdW-DF2": [-0.14, 0.1, 11.4, 11.6, 11.7], "r²SCAN+rVV10": [0.16, 0.31, 9.2, 9.8, 10.2], "optB88-vdW": [-0.13, 0.18, 10.6, 10.9, 11.1], "RPBE": [-0.21, 0.3, 9.3, 9.9, 10.2], "bonds_at_the_saddle": "Co–O 2.38 Å", "log10_prefactor": 12.5}, {"step": "Co(CO)2* → Co(CO)* + CO*", "rev-vdW-DF2": [0.17, 0.28, 10.3, 10.8, 11.2], "r²SCAN+rVV10": [0.16, 0.21, 11.1, 11.4, 11.7], "optB88-vdW": [0.18, 0.29, 10.2, 10.7, 11.1], "RPBE": [0.16, 0.26, 10.4, 10.9, 11.3], "bonds_at_the_saddle": "Co–O 3.15 Å", "log10_prefactor": 13.2}, {"step": "Co(CO)* → Co* + CO*", "rev-vdW-DF2": [-0.07, 0.08, 11.8, 12.0, 12.1], "r²SCAN+rVV10": [-0.07, 0.04, 12.2, 12.3, 12.4], "optB88-vdW": [-0.1, 0.05, 12.1, 12.2, 12.3], "RPBE": [-0.18, 0.0, 13.0, 12.9, 12.9], "bonds_at_the_saddle": "Co–O 2.92 Å", "log10_prefactor": 12.7}, {"step": "CO* → CO(g)", "times": "4", "rev-vdW-DF2": [1.79, 1.79, -2.8, 0.4, 2.6], "r²SCAN+rVV10": [1.69, 1.69, -1.8, 1.2, 3.3], "optB88-vdW": [1.71, 1.71, -2.0, 1.0, 3.2], "RPBE": [1.22, 1.22, 3.2, 5.3, 6.8], "log10_prefactor": 16.1}, {"step": "Co* → Co(s)", "reaction_energy_eV": {"rev-vdW-DF2": -1.03, "r²SCAN+rVV10": -0.95, "optB88-vdW": -0.98, "RPBE": -0.94}}]}]}, "competing_reactions": {"fastest_steps_of_each_reactant_and_ligand": {"Co(CO)4*": [{"step": "Co(CO)4* → Co(CO)3* + CO*", "values": "as above"}, {"step": "Co(CO)4* → Co(CO)4(g)", "rev-vdW-DF2": [3.64, 3.64, -18.9, -12.1, -7.3], "r²SCAN+rVV10": [3.48, 3.48, -17.2, -10.7, -6.2], "optB88-vdW": [3.37, 3.37, -16.0, -9.7, -5.3], "RPBE": [1.08, 1.08, 8.4, 10.4, 11.8], "log10_prefactor": 19.9}], "CH3CH2OH*": [{"step": "CH3CH2OH* → CH3CH2OH(g)", "rev-vdW-DF2": [0.64, 0.64, 10.0, 11.0, 11.7], "r²SCAN+rVV10": [0.78, 0.78, 8.5, 9.8, 10.6], "optB88-vdW": [0.7, 0.7, 9.4, 10.5, 11.2], "RPBE": [-0.07, 0.0, 13.0, 13.1, 13.1], "log10_prefactor": 16.7}, {"step": "CH3CH2OH* → CH3CH2O* + H*", "rev-vdW-DF2": [-0.85, 0.73, 6.7, 7.8, 8.6], "r²SCAN+rVV10": [-1.09, 0.58, 8.4, 9.2, 9.7], "optB88-vdW": [-0.82, 0.79, 6.2, 7.3, 8.1], "RPBE": [-0.57, 0.88, 5.1, 6.5, 7.4], "bonds_at_the_saddle": "O–H 1.24 Å", "log10_prefactor": 14.2}, {"step": "CH3CH2OH* → CH3CHOH* + H*", "rev-vdW-DF2": [0.1, 0.83, 4.8, 6.1, 7.0], "r²SCAN+rVV10": [0.05, 0.9, 4.0, 5.4, 6.4], "optB88-vdW": [0.23, 0.94, 3.7, 5.1, 6.2], "RPBE": [0.51, 1.11, 1.9, 3.6, 4.9], "bonds_at_the_saddle": "C–H 1.55 Å", "log10_prefactor": 13.4}], "CO*": [{"step": "CO* → CO(g)", "values": "as above"}, {"step": "CO* → C* + O*", "rev-vdW-DF2": [0.54, 2.28, -11.9, -7.7, -4.8], "r²SCAN+rVV10": [0.79, 2.39, -13.0, -8.7, -5.6], "optB88-vdW": [0.55, 2.31, -12.1, -7.9, -5.0], "RPBE": [0.97, 2.62, -15.5, -10.7, -7.3], "bonds_at_the_saddle": "C–O 1.80 Å", "log10_prefactor": 12.4}]}, "the_precursor_alone": {"about": "One dose and purge of the precursor on the clean face at 400 °C, in rev-vdW-DF2's simulation.", "gases_given_off_less_taken_up_per_nm2": {"CO(g)": 620000, "Co(CO)4(g)": -160000, "Co2(CO)8(g)": -81}, "left_on_each_nm2": {}, "one_of_its_routes": "Co(CO)4(g) → Co(s) + 4 CO(g)", "steps": [{"step": "Co(CO)4(g) → Co(CO)4*", "rev-vdW-DF2": [-3.64, 0.0, 2.8, 3.7, 3.7], "r²SCAN+rVV10": [-3.48, 0.0, 3.7, 3.7, 3.7], "optB88-vdW": [-3.37, 0.0, 3.1, 3.7, 3.7], "RPBE": [-1.08, 0.0, 3.8, 3.7, 3.7]}, {"step": "Co(CO)4* → Co(CO)3* + CO*", "values": "as above"}, {"step": "Co(CO)3* → Co(CO)2* + CO*", "values": "as above"}, {"step": "Co(CO)2* → Co(CO)* + CO*", "values": "as above"}, {"step": "Co(CO)* → Co* + CO*", "values": "as above"}, {"step": "CO* → CO(g)", "times": "4", "values": "as above"}, {"step": "Co* → Co(s)", "values": "as above"}]}, "by_thermodynamics": {"about": "Each reactant's most favourable overall reaction by itself or with the film, whatever its rate, among the calculated solids and this network's gases, by rev-vdW-DF2's free energy at 300 °C.", "Co2(CO)8": {"reaction": "Co(CO)4(g) → Co(s) + 2 C(s) + 2 CO2(g)", "electronic energy, and free energy at 200, 300 and 400 °C with each gas at 1 bar, in eV": {"rev-vdW-DF2": [-2.71, -2.78, -2.8, -2.82], "r²SCAN+rVV10": [-2.86, -2.93, -2.95, -2.97], "optB88-vdW": [-2.55, -2.62, -2.65, -2.67], "RPBE": [-2.08, -2.15, -2.17, -2.19]}, "agreement": "The functionals agree on the sign at 300 °C, where they differ by up to 0.78 eV, or 30% of its mean size."}, "CH3CH2OH": {"reaction": "CH3CH2OH(g) → 1/2 CO2(g) + 3/2 CH4(g)", "electronic energy, and free energy at 200, 300 and 400 °C with each gas at 1 bar, in eV": {"rev-vdW-DF2": [-0.68, -1.36, -1.48, -1.6], "r²SCAN+rVV10": [-0.68, -1.36, -1.48, -1.6], "optB88-vdW": [-0.71, -1.4, -1.52, -1.63], "RPBE": [-0.92, -1.61, -1.72, -1.84]}, "agreement": "The functionals agree on the sign at 300 °C, where they differ by up to 0.24 eV, or 15% of its mean size."}}, "decomposition_in_the_gas": {"method": "Single points in Gaussian bases in our DFT code, on PBE0-D3(BJ) structures, for the single steps that a search with the learned potential OrbMol-v2 found likeliest. Saddles have transition-state theory's rates, and bonds that break without one a ceiling, from rejoining at every collision. The rates are for 10 Pa of the vapour in 100 Pa of N2, and are forward ones alone, so less is lost where the products rejoin. Surfaces, chains and routes of several steps aren't counted, and can be far faster. Against 5 measured rates of silanes' and aluminium alkyls' eliminations at high pressure, the rates were off by a mean factor of 18.1 in ωB97M-V, 19.8 in PBE0-D3(BJ) and 86.0 in r²SCAN-D4. As free-energy barriers, in ωB97M-V, 8 differences between them of over 0.2 eV (0.68 on average) were 29% off, and 100% had the right sign. So ωB97M-V missed our pass mark (tenfold, with differences under 50% off and 85% right in sign). No transition metal's rate was checked, nor the slowing at low pressure. These rates aren't in the simulation.", "Co2(CO)8": {"fastest_at_400_°C": "Co(CO)4 → Co(CO)3 + CO", "doubts": ["Some of these results are doubtful; see the notes after them."], "log10 of a ceiling on the calculated channels' forward rate per second at 200, 300 and 400 °C": {"ωB97M-V": [3.9, 5.0, 5.7], "PBE0-D3(BJ)": [2.6, 4.2, 5.1], "r²SCAN-D4": [4.0, 2.8, 4.0], "ωB97M(2)": [-4.2, -0.1, 2.8], "CCSD(T)": [4.8, 3.4, 4.5]}, "note": "The rate also counts the bridged molecule's own channels, which fade as it splits, so it can fall with temperature.", "notes_on_the_results": {"doubts": ["ωB97M-V's energy of Co(CO)4 → Co(CO)3 + CO is 36 kJ/mol below CCSD(T)'s 147 (both electronic), so the main value is unsure.", "The energy of Co(CO)4 → Co(CO)3 + CO by ωB97M(2) lies 40 kJ/mol outside the other functionals' 111 to 160 (all electronic). Either side may be wrong."]}}, "CH3CH2OH": {"fastest_at_400_°C": "CH3CH2OH → C2H4 + H2O", "log10 of the calculated channels' forward rate per second at 200, 300 and 400 °C": {"ωB97M-V": [-16.4, -11.2, -7.5], "PBE0-D3(BJ)": [-16.1, -10.9, -7.2], "r²SCAN-D4": [-14.7, -9.7, -6.2], "ωB97M(2)": [-16.9, -11.6, -7.8], "CCSD(T)": [-17.1, -11.8, -7.9]}}}}, "simulated_growth": {"about": "Simulated every 25 °C. Growth is the metal's atoms a nm² in the last cycle, and counts from 0.15. It's unlimited, as in chemical vapour deposition, if it's over 30 or if a dose of the precursor by itself still deposits over a quarter as much after 200 to 1,900 s of it, on the shared steps, which lack any traps or routes that this cycle's add. That deposit may then still be changing, by tenfold or more. What one reactant deposits otherwise is named at about that share, and etching is a net loss of the metal. Such rates assume an endless supply of gas. Self-limited growth needn't be saturated, since the cycle may clear the residues that stop a reactant by itself. A window is where growth is self-limited, the metal's share of the deposit is within 9 at.% of the film's, the precursor doesn't go on depositing with its residues, and no foreign solid is named. One is named only if it's favoured at the end of every dose (in unlimited growth, of the precursor's), among the elements and the incomplete set of compounds, nearly all binary, that were calculated. The face also has to hold over one atom a nm² of each of its foreign elements, even if only in whole ligands, so a solid may be favoured within a window too. Of several, the one that gains most for each of its atoms is named, though another may be more stable. All four functionals put every checked deposition from a halide, a carbonyl or RuO4 too far uphill, by about half of its enthalpy's mean size, so a lack of growth, or etching, may be false even where they agree.", "doubt": "With no Hubbard U, rev-vdW-DF2 forms CoO from its elements with a static energy of -1.58 eV, 32% less in size than r²SCAN+rVV10's -2.33, so it may miss an oxide. The precursor's carbon has no sink in the model's main runs, so any that stays shuts the face, and limits the growth by assumption. A lack of deposition by the precursor alone, or a window's upper end, is therefore no sign that it's stable. In the other limit, if its carbon can also become graphite with no barrier, which may be too easy, the precursor alone first goes on depositing at 50 °C in rev-vdW-DF2. Only bare C atoms and chains become graphite, so any other fragments can jam the face, and delay that by over 100 K. Near or below the simulated amounts of C*, DFT's layers rebuild the face or react, so their saturation is unsure, and a real face may go on reacting.", "rev-vdW-DF2": {"outcomes": {"50 to 650 °C": "unlimited growth, with solid C favoured"}, "°C": [100, 150, 200, 250, 300, 350, 400], "Co in a cycle": [28, 1000, 11000, 58000, 170000, 160000, 160000], "Co from the precursor alone, with no sink for its carbon": [28, 1100, 19000, 160000, 170000, 160000, 160000], "Co from the precursor alone, if its residues can form solids, and its carbon graphite, with no barrier": [28, 1100, 19000, 160000, 170000, 160000, 160000], "still_changing_in_the_last_cycle": "200 °C", "C left in broken ligands by its first dose": [0, 0, 0, 0, 0, 0, 0]}, "r²SCAN+rVV10": {"outcomes": {"50 to 75 °C": "unlimited growth", "100 to 650 °C": "unlimited growth, with solid C favoured"}, "°C": [100, 150, 200, 250, 300, 350, 400], "Co in a cycle": [72, 2600, 36000, 140000, 170000, 160000, 160000], "Co from the precursor alone, with no sink for its carbon": [72, 2600, 39000, 170000, 170000, 160000, 160000], "Co from the precursor alone, if its residues can form solids, and its carbon graphite, with no barrier": [72, 2600, 39000, 170000, 170000, 160000, 160000], "C left in broken ligands by its first dose": [0, 0, 0, 0, 0, 0, 0]}, "optB88-vdW": {"outcomes": {"50 to 650 °C": "unlimited growth, with solid C favoured"}, "°C": [100, 150, 200, 250, 300, 350, 400], "Co in a cycle": [90, 2800, 35000, 94000, 170000, 160000, 160000], "Co from the precursor alone, with no sink for its carbon": [90, 3000, 46000, 190000, 170000, 160000, 160000], "Co from the precursor alone, if its residues can form solids, and its carbon graphite, with no barrier": [90, 3000, 46000, 190000, 170000, 160000, 160000], "C left in broken ligands by its first dose": [0, 0, 0, 0, 0, 0, 0]}, "RPBE": {"outcomes": {"50 to 650 °C": "unlimited growth"}, "°C": [100, 150, 200, 250, 300, 350, 400], "Co in a cycle": [2300, 23000, 110000, 160000, 170000, 160000, 140000], "Co from the precursor alone, with no sink for its carbon": [2300, 23000, 110000, 160000, 170000, 160000, 140000], "Co from the precursor alone, if its residues can form solids, and its carbon graphite, with no barrier": [2300, 23000, 110000, 160000, 170000, 160000, 140000], "C left in broken ligands by its first dose": [0, 0, 0, 0, 0, 0, 0]}, "rev-vdW-DF2, if every adsorbate crowds every other": {"50 °C": "unlimited growth", "75 to 650 °C": "unlimited growth, with solid C favoured"}}, "one_simulated_cycle": {"about": "Cycle 42 of rev-vdW-DF2's simulation at 50 °C, on each nm². Only the largest amounts are given.", "doses": [{"dose": "Co2(CO)8", "gases_given_off_less_taken_up": {"CO(g)": 1.1, "Co2(CO)8(g)": -0.13}, "left_after_its_purge": {"CO*": 9.4}}, {"dose": "CH3CH2OH", "gases_given_off_less_taken_up": {}, "left_after_its_purge": {"CO*": 9.4}}]}, "simulated_window_up_to_400_°C": {"rev-vdW-DF2": "none", "r²SCAN+rVV10": "none", "optB88-vdW": "none", "RPBE": "none", "agreement": "No functional has one.", "rev-vdW-DF2, if every adsorbate crowds every other": "none"}}